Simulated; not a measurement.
{"material": "amorphous B₀.₇Mg₀.₃O₁.₃₅ on GaN", "family": "amorphous insulators on GaN and silicon carbide", "design": {"channel": "GaN", "host": "B", "guest": "Mg", "share": 0.3, "nitrogen": 0}, "what": "one cell of amorphous B₀.₇Mg₀.₃O₁.₃₅", "formula": "Mg17B40O77", "method": "Quenched from the melt with the learned potential PET-MAD, which also gave the vibrations, and relaxed with its cell in r²SCAN (our DFT code). The gap with vibrations is from one snapshot, so its difference from the gap at rest is noisy. A gap is at Γ. It passes over one filled level for every 20 anions, and up to as many empty ones that are spread over fewer than ten atoms. The optical permittivity is from r²SCAN in VASP.", "check_against_measurements": {"summary": "Barriers for holes were compared with 18 photoemission values from three groups, mostly of simple oxides on GaN. A change of insulator within one group's values was 0.63 eV off, against 1.03 eV for predicting no change, but among the metal oxides alone it was hardly better than predicting no change. Barriers for electrons failed the same check (1.6 eV off, no better than no change), and oxynitrides, the interface's own dipole and the other properties are unchecked.", "properties": {"barrier for holes": {"bar": "missed, with an error in a change of 0.63 eV, where 0.5 was allowed and predicting no change gives 1.03", "least_change_taken_as_resolved": "0.65 eV"}}, "failed": {"barrier for electrons": "an error in a change of 1.63 eV, against a bar of 0.50 and 1.60 for predicting no change"}}, "known_limit": "Against 12 measured cases on GaN and SiC, ten of this method's conduction edges were within about 0.8 eV, as often high as low. MgO's was about 3 eV too low, and that of an oxide of Al and Ti 1.5 eV too high. So a change in the barrier for electrons between insulators was no better than predicting none.", "caveats": ["By our own rule, a cell is partly crystallised if its cations' strongest Bragg peak is over half a perfect crystal's. Glassy ones have 0.15 to 0.4 of it, and some lie between.", "The hybrid's gaps of these glasses can miss those of real films by about 2 eV either way. Silica's is 9.9 eV against a measured 8.9 (Afanas'ev and Stesmans, 2000), and MgO's barriers on GaN are 2.3 eV for holes and 0.1 for electrons, against a measured 1.2 and 2.8 (Supardan and colleagues, 2019)."], "quench_ps": 15.0, "partly_crystallised": false, "density_g_cm3": 1.971, "optical_permittivity_zz": 2.198, "gap_ev": {"r2scan": 5.121, "hse06": 6.248, "dielectric_dependent_pbe0": 9.056, "dielectric_dependent_pbe0_with_vibrations": 8.864}, "cations": {"B": {"anions_around": 3.075, "median_bond_angstrom": 1.382}, "Mg": {"anions_around": 5.0, "median_bond_angstrom": 2.044}}, "largest_force_left_ev_angstrom": 0.057, "structure_from_learned_potential": {"lattice_angstrom": [[12.105, 0.0, 0.0], [0.0, 12.105, 0.0], [0.0, 0.0, 12.105]], "sites_fractional": [["O", 0.2183, 0.4627, 0.1737], ["O", 0.9234, 0.6274, 0.2021], ["O", 0.1186, 0.032, 0.5158], ["Mg", 0.4435, 0.0639, 0.84], ["O", 0.2906, 0.1665, 0.8141], ["B", 0.378, 0.4328, 0.5015], ["B", 0.8645, 0.6059, 0.9122], ["O", 0.609, 0.2754, 0.8306], ["O", 0.0227, 0.4615, 0.5789], ["O", 0.3834, 0.376, 0.9872], ["O", 0.8263, 0.4737, 0.3525], ["B", 0.4138, 0.0315, 0.2506], ["B", 0.5597, 0.2127, 0.2067], ["O", 0.369, 0.399, 0.7902], ["B", 0.0567, 0.4635, 0.4696], ["B", 0.1368, 0.6603, 0.9762], ["O", 0.8937, 0.8269, 0.042], ["B", 0.1282, 0.0525, 0.4039], ["O", 0.0616, 0.081, 0.016], ["B", 0.7142, 0.4654, 0.65], ["B", 0.2095, 0.5719, 0.1663], ["O", 0.9394, 0.3464, 0.2431], ["O", 0.8993, 0.6639, 0.8249], ["O", 0.7572, 0.812, 0.1832], ["O", 0.3366, 0.3483, 0.5557], ["B", 0.1465, 0.489, 0.8494], ["O", 0.4733, 0.1391, 0.9704], ["O", 0.8554, 0.1682, 0.2081], ["Mg", 0.8915, 0.6162, 0.3613], ["O", 0.4205, 0.9431, 0.5018], ["O", 0.5453, 0.0845, 0.4675], ["O", 0.079, 0.6831, 0.5843], ["B", 0.1543, 0.8736, 0.3068], ["Mg", 0.3365, 0.8025, 0.4897], ["Mg", 0.018, 0.9709, 0.7128], ["O", 0.4757, 0.2337, 0.1308], ["O", 0.1921, 0.001, 0.8841], ["O", 0.2746, 0.1433, 0.572], ["Mg", 0.697, 0.4148, 0.8328], ["B", 0.4552, 0.129, 0.0762], ["Mg", 0.4153, 0.0617, 0.6127], ["Mg", 0.2906, 0.2805, 0.7035], ["B", 0.3972, 0.7023, 0.8483], ["O", 0.4575, 0.6991, 0.475], ["O", 0.7637, 0.8457, 0.5405], ["B", 0.0848, 0.016, 0.9249], ["B", 0.4824, 0.9958, 0.4261], ["O", 0.3311, 0.7715, 0.8877], ["O", 0.2087, 0.4108, 0.8992], ["O", 0.6151, 0.2728, 0.4605], ["O", 0.8799, 0.9586, 0.6508], ["O", 0.7787, 0.5181, 0.1158], ["B", 0.7478, 0.2015, 0.2467], ["O", 0.7696, 0.5399, 0.9185], ["B", 0.3245, 0.3954, 0.8952], ["O", 0.0765, 0.4694, 0.7601], ["B", 0.1024, 0.1276, 0.1083], ["B", 0.2423, 0.1519, 0.2578], ["B", 0.7919, 0.8373, 0.0781], ["O", 0.4613, 0.632, 0.8083], ["O", 0.8124, 0.4745, 0.6985], ["O", 0.1057, 0.3841, 0.4125], ["B", 0.6621, 0.3032, 0.5572], ["O", 0.7702, 0.9512, 0.3149], ["O", 0.4867, 0.9719, 0.3146], ["O", 0.5392, 0.5363, 0.389], ["B", 0.8026, 0.7575, 0.4858], ["O", 0.2604, 0.8364, 0.3277], ["O", 0.1511, 0.0622, 0.7014], ["O", 0.1486, 0.5977, 0.8824], ["B", 0.4796, 0.5956, 0.4747], ["B", 0.7745, 0.8424, 0.2898], ["O", 0.1013, 0.7795, 0.2651], ["O", 0.3339, 0.989, 0.7461], ["B", 0.8155, 0.946, 0.5661], ["Mg", 0.0181, 0.741, 0.1216], ["O", 0.6204, 0.4839, 0.7078], ["Mg", 0.4653, 0.5029, 0.7177], ["O", 0.3663, 0.4438, 0.3885], ["Mg", 0.9747, 0.8072, 0.8814], ["O", 0.7013, 0.4118, 0.5458], ["Mg", 0.6666, 0.4275, 0.3835], ["O", 0.7104, 0.1325, 0.3503], ["B", 0.7595, 0.0344, 0.3894], ["B", 0.1089, 0.6511, 0.4792], ["B", 0.7288, 0.4882, 0.0177], ["O", 0.704, 0.8617, 0.003], ["O", 0.559, 0.9435, 0.8794], ["O", 0.8491, 0.6641, 0.5228], ["O", 0.4353, 0.0377, 0.138], ["Mg", 0.2102, 0.2716, 0.4798], ["O", 0.4786, 0.4415, 0.2256], ["O", 0.3282, 0.0814, 0.3009], ["O", 0.1422, 0.3176, 0.6423], ["O", 0.7984, 0.7593, 0.3655], ["B", 0.8422, 0.3823, 0.2936], ["B", 0.2464, 0.0655, 0.7912], ["O", 0.7506, 0.3157, 0.2878], ["B", 0.5934, 0.2189, 0.7352], ["B", 0.5933, 0.1708, 0.4023], ["O", 0.9982, 0.969, 0.8722], ["B", 0.4579, 0.4742, 0.3255], ["O", 0.0434, 0.5724, 0.4235], ["O", 0.1017, 0.9667, 0.3336], ["Mg", 0.3542, 0.3647, 0.1525], ["O", 0.0986, 0.764, 0.9733], ["Mg", 0.9195, 0.5928, 0.6642], ["O", 0.7924, 0.0346, 0.4946], ["O", 0.5135, 0.1435, 0.7152], ["O", 0.0825, 0.8164, 0.7312], ["O", 0.1555, 0.1531, 0.3648], ["O", 0.244, 0.791, 0.6285], ["O", 0.2563, 0.6432, 0.242], ["O", 0.1924, 0.0961, 0.1628], ["O", 0.6536, 0.4119, 0.9971], ["O", 0.145, 0.6191, 0.0835], ["B", 0.8732, 0.5831, 0.1148], ["B", 0.1379, 0.765, 0.6469], ["B", 0.6306, 0.9057, 0.9414], ["O", 0.0428, 0.2197, 0.1538], ["B", 0.1848, 0.0817, 0.596], ["Mg", 0.2418, 0.8624, 0.7911], ["O", 0.1987, 0.6896, 0.4276], ["Mg", 0.5297, 0.2991, 0.9725], ["O", 0.4364, 0.5182, 0.5552], ["O", 0.5277, 0.2034, 0.3115], ["O", 0.6705, 0.2473, 0.6515], ["O", 0.9212, 0.6094, 0.0125], ["O", 0.2623, 0.2639, 0.244], ["O", 0.6623, 0.1938, 0.1662], ["B", 0.2104, 0.7224, 0.3091], ["B", 0.0837, 0.4064, 0.6634], ["B", 0.9408, 0.2382, 0.198], ["Mg", 0.1275, 0.3523, 0.249]]}, "structure_after_r2scan": {"lattice_angstrom": [[11.685, 0.059, 0.181], [0.059, 12.446, -0.061], [0.181, -0.061, 12.038]], "sites_fractional": [["O", 0.2333, 0.4677, 0.1781], ["O", 0.9234, 0.6259, 0.1966], ["O", 0.1172, 0.0302, 0.509], ["Mg", 0.4454, 0.0664, 0.834], ["O", 0.2831, 0.1619, 0.8112], ["B", 0.3606, 0.4388, 0.5091], ["B", 0.8723, 0.5999, 0.9054], ["O", 0.6223, 0.2704, 0.8232], ["O", 0.0298, 0.4702, 0.5864], ["O", 0.3864, 0.3713, 0.9942], ["O", 0.8168, 0.4794, 0.3436], ["B", 0.4195, 0.0354, 0.2462], ["B", 0.5717, 0.2081, 0.2047], ["O", 0.3629, 0.3859, 0.7971], ["B", 0.0587, 0.4674, 0.4742], ["B", 0.1486, 0.6561, 0.9746], ["O", 0.8952, 0.8184, 0.0412], ["B", 0.1263, 0.0519, 0.3969], ["O", 0.0624, 0.0889, 0.0126], ["B", 0.7076, 0.462, 0.6373], ["B", 0.2208, 0.5737, 0.1682], ["O", 0.9455, 0.3532, 0.2421], ["O", 0.9029, 0.6607, 0.8191], ["O", 0.7523, 0.823, 0.1859], ["O", 0.3262, 0.3515, 0.5594], ["B", 0.1496, 0.4851, 0.8572], ["O", 0.4709, 0.1436, 0.9637], ["O", 0.8751, 0.1708, 0.2245], ["Mg", 0.8845, 0.6176, 0.3568], ["O", 0.4163, 0.9428, 0.4973], ["O", 0.5364, 0.0852, 0.4657], ["O", 0.0715, 0.6849, 0.5886], ["B", 0.1568, 0.8736, 0.3027], ["Mg", 0.3355, 0.8059, 0.4907], ["Mg", 0.007, 0.969, 0.7212], ["O", 0.492, 0.2339, 0.125], ["O", 0.1902, 0.9966, 0.8793], ["O", 0.27, 0.1451, 0.5685], ["Mg", 0.7049, 0.4104, 0.8208], ["B", 0.4622, 0.1334, 0.0713], ["Mg", 0.4199, 0.0654, 0.6053], ["Mg", 0.2808, 0.2758, 0.7053], ["B", 0.399, 0.6964, 0.8538], ["O", 0.4577, 0.7026, 0.498], ["O", 0.7494, 0.8446, 0.5425], ["B", 0.0809, 0.0156, 0.9269], ["B", 0.4792, 0.9952, 0.4211], ["O", 0.3461, 0.7816, 0.8782], ["O", 0.2024, 0.4085, 0.917], ["O", 0.5943, 0.2732, 0.4593], ["O", 0.8666, 0.9485, 0.6594], ["O", 0.7823, 0.513, 0.1084], ["B", 0.7606, 0.2003, 0.259], ["O", 0.7806, 0.5285, 0.9096], ["B", 0.321, 0.3879, 0.9059], ["O", 0.0791, 0.4645, 0.7695], ["B", 0.1086, 0.1377, 0.1009], ["B", 0.2424, 0.1553, 0.2568], ["B", 0.79, 0.8377, 0.0787], ["O", 0.4513, 0.6107, 0.8299], ["O", 0.8097, 0.4765, 0.6816], ["O", 0.1032, 0.3866, 0.4147], ["B", 0.6556, 0.3053, 0.547], ["O", 0.773, 0.9561, 0.3205], ["O", 0.4903, 0.9727, 0.309], ["O", 0.5272, 0.543, 0.4023], ["B", 0.7948, 0.7607, 0.4847], ["O", 0.2652, 0.8354, 0.3252], ["O", 0.1449, 0.0566, 0.6973], ["O", 0.1643, 0.5929, 0.8808], ["B", 0.4672, 0.6003, 0.4906], ["B", 0.7739, 0.8504, 0.2924], ["O", 0.1018, 0.7817, 0.2628], ["O", 0.3371, 0.9916, 0.7379], ["B", 0.8021, 0.9406, 0.5736], ["Mg", 0.0225, 0.7381, 0.1197], ["O", 0.6114, 0.4728, 0.7023], ["Mg", 0.4522, 0.4949, 0.7244], ["O", 0.3507, 0.4517, 0.3951], ["Mg", 0.9777, 0.8027, 0.8828], ["O", 0.6934, 0.4106, 0.5321], ["Mg", 0.6498, 0.4256, 0.3672], ["O", 0.7156, 0.1353, 0.3613], ["B", 0.7578, 0.0352, 0.3985], ["B", 0.1046, 0.6534, 0.4819], ["B", 0.736, 0.4803, 0.0096], ["O", 0.702, 0.8638, 0.0034], ["O", 0.5648, 0.9506, 0.8751], ["O", 0.8407, 0.6682, 0.5193], ["O", 0.4466, 0.0446, 0.1337], ["Mg", 0.2048, 0.2692, 0.4771], ["O", 0.498, 0.4268, 0.2522], ["O", 0.3285, 0.0828, 0.2981], ["O", 0.1262, 0.3112, 0.6467], ["O", 0.7986, 0.7669, 0.3643], ["B", 0.8429, 0.3855, 0.2954], ["B", 0.2433, 0.0624, 0.7858], ["O", 0.7557, 0.3122, 0.2993], ["B", 0.6028, 0.2177, 0.7265], ["B", 0.5864, 0.1709, 0.403], ["O", 0.9907, 0.9652, 0.883], ["B", 0.4531, 0.4759, 0.3411], ["O", 0.0434, 0.5726, 0.427], ["O", 0.1053, 0.968, 0.3246], ["Mg", 0.3692, 0.3614, 0.1617], ["O", 0.1072, 0.7566, 0.9704], ["Mg", 0.9132, 0.5996, 0.6575], ["O", 0.7805, 0.0295, 0.5062], ["O", 0.52, 0.1447, 0.7089], ["O", 0.0742, 0.8181, 0.7352], ["O", 0.1476, 0.1523, 0.3599], ["O", 0.2412, 0.7897, 0.6297], ["O", 0.263, 0.6454, 0.2448], ["O", 0.199, 0.1049, 0.1561], ["O", 0.6586, 0.4064, 0.9901], ["O", 0.1582, 0.6186, 0.083], ["B", 0.8772, 0.5794, 0.1083], ["B", 0.1313, 0.7655, 0.6503], ["B", 0.6326, 0.9104, 0.9397], ["O", 0.0532, 0.2337, 0.1421], ["B", 0.1801, 0.0799, 0.5911], ["Mg", 0.2478, 0.8647, 0.7849], ["O", 0.1935, 0.698, 0.4281], ["Mg", 0.5354, 0.2956, 0.9638], ["O", 0.4115, 0.5252, 0.5656], ["O", 0.5271, 0.1939, 0.3062], ["O", 0.6783, 0.2505, 0.6387], ["O", 0.9289, 0.6052, 0.0055], ["O", 0.2662, 0.2655, 0.2509], ["O", 0.6813, 0.1907, 0.1716], ["B", 0.2118, 0.7259, 0.3086], ["B", 0.0804, 0.4059, 0.6699], ["B", 0.9527, 0.2463, 0.2003], ["Mg", 0.133, 0.3626, 0.2496]]}, "run_times": ["r²SCAN and HSE06 on the channel's crystal in our DFT code (4 atoms): 11 s on 16 vCPUs (Intel Xeon).", "melt, quench and vibrations of the glass with PET-MAD, 6 runs (134 atoms): 1,588 to 3,494 s each on 4 vCPUs (AMD EPYC, Intel Xeon).", "r²SCAN relaxation of the glass in our DFT code, 6 runs (134 atoms): 339 to 1,558 s each on 16 vCPUs (AMD EPYC, Intel Xeon).", "levels of the glass in our DFT code, once with HSE06 and twice with dielectric-dependent PBE0, 6 runs (134 atoms): 281 to 859 s each on 16 vCPUs (AMD EPYC, Intel Xeon).", "melt and quench of the insulator on the channel with PET-MAD, 10 runs (318 atoms): 852 to 3,114 s each on 16 vCPUs (AMD EPYC, Intel Xeon).", "r²SCAN relaxation of the stack in our DFT code, 10 runs (408 atoms): 630 to 1,819 s each on 16 vCPUs (AMD EPYC, Intel Xeon)."]}